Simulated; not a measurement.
{"formula": "NiCr2O4", "space_group": "Fd-3m", "property": "relaxed structure and ground state", "method": {"name": "PBE0", "program": "dft", "in_general": "The crystal is relaxed with density functional theory in a plane-wave PAW code, using PBE0, a hybrid functional with a quarter of exact exchange, with spin. DFT starts from a learned potential's guess (PET-MAD or PET-OMat) where that lies near the starting structure, and from the starting structure too where the guess goes far. A few collinear magnetic orders are tried wherever a moment survives, and the relaxation keeps the starting symmetry unless such an order lowers it. All this is at 0 K, for perfectly ordered crystals, without zero-point energy, spin–orbit coupling, a Hubbard U or long-range dispersion forces. Here r²SCAN relaxes each crystal first and searches its magnetic orders. PBE0 then relaxes it again on a coarser k-mesh, and its energy is corrected to the usual mesh by the change that r²SCAN shows between the two. In HSE06, where we tested it, that leaves an error of about 2 meV per atom in an insulator, and up to 20 in a metal. Where both functionals give a crystal no moments and a gap of over 0.15 eV, and r²SCAN shows that the coarser mesh displaces its structure, that is corrected in the same way.", "caveats": ["Elemental Ni's magnetic order and energy are in doubt, since its d orbitals have several states. In our tests in HSE06, a ferromagnet of lower symmetry lay 0.05 eV per atom below the cubic one that was compared."]}, "notes": ["Elemental Ni's magnetic order and energy are in doubt, since its d orbitals have several states. In our tests in HSE06, a ferromagnet of lower symmetry lay 0.05 eV per atom below the cubic one that was compared."], "structure": {"origin_choice": 2, "cell": {"a": 8.311}, "sites": [["Ni", "8a", 0.125, 0.125, 0.125], ["Cr", "16d", 0.5, 0.5, 0.5], ["O", "32e", 0.2615, 0.2615, 0.2615]], "relaxed_in": "PBE0", "starting_structure": "a measured one from the Crystallography Open Database", "before_relaxation": {"space_group": "Fd-3m", "origin_choice": 2, "cell": {"a": 8.309}, "sites": [["Ni", "8a", 0.125, 0.125, 0.125], ["Cr", "16d", 0.5, 0.5, 0.5], ["O", "32e", 0.2615, 0.2615, 0.2615]]}}, "values": {"volume_Å3_per_atom": 10.25, "density_g_per_cm3": 5.24, "formation_energy_eV_per_atom": -2.112, "band_gap_eV": 4.38, "least_direct_gap_eV": 4.41, "magnetic_order": "antiferromagnetic", "net_spin_moment_μB_per_formula_unit": 0.0, "largest_atomic_spin_moment_μB": 2.44}, "measured": ["Measured at 302 K: a = 8.309 Å (Ueno et al., Acta Crystallographica C, 1999; COD 2009226). The relaxed volume is 0.1% larger. In the measured cell, the relaxed fractional coordinates put every atom within 0.01 Å of its measured place."], "notes_on_the_results": {"notes": ["Relaxed NiCr₂O₄: space group Fd-3m, 14 atoms in the primitive cell, 10.25 Å³ per atom, 5.24 g/cm³", "Neighbours: Ni has 4 O at 1.97 Å [NiO₄ tetrahedron]. Cr has 6 O at 1.99 Å [CrO₆ octahedron, angles 84 to 96°]. O has 1 Ni at 1.97 Å and 3 Cr at 1.99 Å. The shortest Cr–Cr distance is 2.94 Å, Ni–Cr 3.45 Å and Ni–Ni 3.60 Å.", "Formation energy: −2.112 eV per atom, from fcc Ni (space group Fm-3m, antiferromagnetic in the lowest state that our search found in PBE0, unlike the real metal), antiferromagnetic bcc Cr (space group Im-3m) and O₂ molecules.", "Magnetism: undecided, since the states that were compared may fill their orbitals differently. The results here are for the one that ends lowest, which is antiferromagnetic, with no net moment. That doubt is from r²SCAN's search. Spins are opposed in 7/12 of the Cr–Cr pairs at 2.94 Å and in 5/8 of the Cr–Ni pairs at 3.45 Å. The moments within atomic spheres, whose radii are about 0.4 of each atom's shortest bond and so grow with it, are Ni ±1.68, Cr ±2.44, O ±0.04 μB. r²SCAN searched the magnetic orders from 20 collinear starts, and its best with opposed spins was then relaxed in PBE0, as were parallel spins. In PBE0 it lies 47 meV per Ni or Cr atom below them.", "This order strains the crystal by up to 2.7% and shifts atoms by up to 0.07 Å, which is averaged out in the structure above. Before that averaging, half of Cr has 6 O (4 at 1.97 and 2 at 1.99 Å) and half has 6 O (1 at 1.98, 1 at 1.99 and 4 at 2.00 Å); Ni has 4 O (3 at 1.97 and 1 at 1.98 Å).", "r²SCAN had relaxed the crystal to 10.16 Å³ per atom.", "Band gap (PBE0): 4.38 eV, indirect. The least direct gap is 4.41 eV. That is in the zone of the magnetic cell, which is twice as large as the crystal's primitive cell and folds its bands. On this structure r²SCAN's gap is 1.12 eV, and its least direct gap is 1.17 eV."]}, "run_times": {"this_calculation": ["r²SCAN single point, 10 runs (14 atoms, spin-polarised): from 12 s (5×5×5 k-mesh, light settings) to 47 s (9×9×9 k-mesh) on 4 vCPUs (Intel Xeon), summing to 3.6 min.", "r²SCAN relaxation, 3 runs (spin-polarised): from 45 s (14 atoms, 7×7×7 k-mesh, 5 steps) to 89 s (28 atoms, 36 k-points, 7 steps) on 16 vCPUs, summing to 3.3 min.", "r²SCAN relaxation (14 atoms, 4×4×4 k-mesh, spin-polarised, 6 steps): 76 s on 4 vCPUs (Intel Xeon).", "r²SCAN single point, 11 runs (14 atoms): from 7 s (5×5×5 k-mesh, light settings) to 41 s (320 k-points, spin-polarised) on 4 vCPUs (Intel Xeon), summing to 4.7 min.", "r²SCAN single point, 15 runs (spin-polarised): from 9 s (28 atoms, 64 k-points, light settings) to 1.9 min (28 atoms, 256 k-points) on 16 vCPUs, summing to 7.0 min.", "r²SCAN relaxation, 6 runs (spin-polarised): from 12 s (14 atoms, 5×5×5 k-mesh, 8 steps) to 2.2 min (28 atoms, 36 k-points, 15 steps) on 16 vCPUs, summing to 5.5 min.", "PBE0 single point (28 atoms, 32 k-points, spin-polarised): 1.7 min on 16 vCPUs (AMD EPYC).", "PBE0 single point (28 atoms, 32 k-points, spin-polarised): 2.4 min on 32 vCPUs (AMD EPYC).", "PBEsol+U single point, 4 runs (28 atoms, 15 k-points, spin-polarised): 12 to 29 s each on 4 vCPUs, summing to 76 s.", "PBEsol+U search for the lowest filling of the orbitals, 2 runs (28 atoms, 15 k-points, spin-polarised, light settings): 2.4 to 2.5 min each on 4 vCPUs (AMD EPYC).", "PBE0 single point (28 atoms, 32 k-points, spin-polarised): 17 min on 16 vCPUs (AMD EPYC).", "PBE0 single point (28 atoms, 32 k-points, spin-polarised): 8.2 min on 32 vCPUs (Intel Xeon).", "PBE0 relaxation (28 atoms, 32 k-points, spin-polarised, 7 steps): 4.8 min on 16 vCPUs (AMD EPYC).", "PBE0 relaxation (28 atoms, 32 k-points, spin-polarised, 6 steps): 2.4 min on 32 vCPUs (AMD EPYC).", "r²SCAN single point with band energies, 3 runs (28 atoms, 147 k-points, spin-polarised): from 69 s (bands at 33 k-points) to 2.0 min (bands at 88 k-points) on 16 vCPUs, summing to 4.3 min.", "PBE0 single point with band energies (28 atoms, 24 k-points, bands at 5 k-points, spin-polarised): 2.3 min on 16 vCPUs (AMD EPYC).", "Together these used 20 vCPU-hours."]}}